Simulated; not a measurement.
{"formula": "LiZnBO3", "space_group": "P-1", "property": "spin–orbit splittings at the band edges", "method": {"name": "r²SCAN with spin–orbit coupling", "program": "dft", "known_error": "In our tests on 11 semiconductors with no atom heavier than tellurium, r²SCAN's split-off energies were typically 5% under the measured ones (in Carrier and Wei, arXiv:cond-mat/0403409), while its gaps are usually too narrow, and its spin splittings have had only one test against measurement (Sakano et al., arXiv:1205.3005)."}, "notes": ["The bands, and so the gap, were made self-consistent with spin–orbit coupling, with no atom moved.", "The crystal has an inversion, which with time reversal keeps every level twofold, so no band's spins are split.", "The remaining notes are on the crystal's structure and ground state.", "The gap in r²SCAN is typically 20 to 30% too narrow, by our tests."], "structure": {"cell": {"a": 5.06, "b": 6.006, "c": 7.989, "alpha": 103.46, "beta": 89.96, "gamma": 90.47}, "sites": [["Li", "2i", 0.1733, 0.2723, 0.1029], ["Li", "2i", 0.1774, 0.9693, 0.7738], ["Zn", "2i", 0.322, 0.1551, 0.4204], ["Zn", "2i", 0.3426, 0.4618, 0.7829], ["B", "2i", 0.1737, 0.6641, 0.4133], ["B", "2i", 0.3341, 0.8368, 0.0759], ["O", "2i", 0.0983, 0.3253, 0.5988], ["O", "2i", 0.2007, 0.9965, 0.1973], ["O", "2i", 0.2004, 0.7343, 0.9273], ["O", "2i", 0.3, 0.8345, 0.5346], ["O", "2i", 0.3064, 0.4901, 0.3045], ["O", "2i", 0.4034, 0.2128, 0.9025]], "relaxed_in": "r²SCAN", "starting_structure": "a calculated one from the Materials Cloud three-dimensional crystals database, as copied in the data set Massive Atomic Diversity"}, "values": {"r²SCAN_gap_without_the_coupling_eV": 4.22, "r²SCAN_gap_with_the_coupling_eV": 4.21, "valence_top_at": "Γ", "conduction_bottom_at": "Γ", "valence_spin_splitting_meV": 0, "valence_spin_splitting_coefficient_α_eV_Å": 0, "conduction_spin_splitting_meV": 0, "conduction_spin_splitting_coefficient_α_eV_Å": 0}, "ground_state": {"method": "r²SCAN", "program": "dft", "energy_above_hull_meV_per_atom": 0, "magnetic_order": "none"}, "notes_on_the_results": {"notes": ["Without the coupling, neither edge is a threefold level that lies clear of the other bands, so no split-off energy is given."]}, "run_times": {"this_property": ["r²SCAN+SOC single point with band energies (24 atoms, 48 k-points, with a search for the band edges over many further k-points): 19 s on 16 vCPUs (AMD EPYC)."]}}